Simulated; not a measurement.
{"material": "amorphous Ta₀.₈Hf₀.₂O₂.₀₆N₀.₂₃ on GaN", "family": "amorphous insulators on GaN and silicon carbide", "design": {"channel": "GaN", "host": "Ta", "guest": "Hf", "share": 0.2, "nitrogen": 0.1}, "what": "one periodic stack of amorphous Ta₀.₈Hf₀.₂O₂.₀₆N₀.₂₃ and GaN(0001), with two interfaces", "formula": "Ga120Hf6Ta24H18N128O69", "method": "Quenched from the melt with the learned potential PET-MAD, and partly relaxed in r²SCAN with the channel's inner planes held. The barriers use this stack's line-up, HSE06 edges for the channel, and dielectric-dependent PBE0 edges for the vibrating glass. The channel is two mirrored halves, whose backs are capped with hydrogen and face each other across a gap.", "check_against_measurements": {"summary": "Barriers for holes were compared with 18 photoemission values from three groups, mostly of simple oxides on GaN. A change of insulator within one group's values was 0.63 eV off, against 1.03 eV for predicting no change, but among the metal oxides alone it was hardly better than predicting no change. Barriers for electrons failed the same check (1.6 eV off, no better than no change), and oxynitrides, the interface's own dipole and the other properties are unchecked.", "properties": {"barrier for holes": {"bar": "missed, with an error in a change of 0.63 eV, where 0.5 was allowed and predicting no change gives 1.03", "least_change_taken_as_resolved": "0.65 eV"}}, "failed": {"barrier for electrons": "an error in a change of 1.63 eV, against a bar of 0.50 and 1.60 for predicting no change"}}, "known_limit": "Against 12 measured cases on GaN and SiC, ten of this method's conduction edges were within about 0.8 eV, as often high as low. MgO's was about 3 eV too low, and that of an oxide of Al and Ti 1.5 eV too high. So a change in the barrier for electrons between insulators was no better than predicting none.", "caveats": ["By our own rule, a cell is partly crystallised if its cations' strongest Bragg peak is over half a perfect crystal's. Glassy ones have 0.15 to 0.4 of it, and some lie between.", "The hybrid's gaps of these glasses can miss those of real films by about 2 eV either way. Silica's is 9.9 eV against a measured 8.9 (Afanas'ev and Stesmans, 2000), and MgO's barriers on GaN are 2.3 eV for holes and 0.1 for electrons, against a measured 1.2 and 2.8 (Supardan and colleagues, 2019)."], "against_photoemission": "This very pair wasn't compared. In the check's Ta₂O₅ on GaN, the insulator's conduction edge over the channel's valence edge is 0.78 eV above one group's measured value, and the barrier for holes is 0.44 eV above one group's measured value. Nitrogen moves the valence edge, and this design may miss by another amount.", "quench_ps": 13.8, "partly_crystallised": false, "strongest_bragg_peak_of_the_cations": 0.253, "barriers_ev": {"electrons": 1.853, "holes": 0.053}, "r2scan_gap_at_one_k_point_ev": 1.399, "largest_force_left_ev_angstrom": 0.097, "structure_from_learned_potential": {"lattice_angstrom": [[9.567, 5.524, 0.0], [-9.567, 5.524, 0.0], [0.0, 0.0, 44.666]], "sites_fractional": [["Ga", 0.9938, 0.4965, 0.6293], ["Ga", 0.1659, 0.8339, 0.6271], ["Ga", 0.9966, 0.0015, 0.6279], ["Ga", 0.1626, 0.3354, 0.6271], ["Ga", 0.329, 0.6631, 0.6295], ["Ga", 0.3301, 0.1643, 0.6274], ["Ga", 0.4951, 0.4964, 0.6295], ["Ga", 0.6682, 0.8336, 0.6299], ["Ga", 0.4947, 0.9975, 0.6262], ["Ga", 0.6578, 0.3261, 0.6246], ["Ga", 0.8285, 0.6653, 0.6208], ["Ga", 0.8269, 0.1668, 0.6279], ["N", 0.1607, 0.663, 0.6146], ["N", 0.3288, 0.9996, 0.612], ["N", 0.1641, 0.1679, 0.6142], ["N", 0.3322, 0.5007, 0.6139], ["N", 0.4991, 0.8284, 0.6148], ["N", 0.4939, 0.3308, 0.6125], ["N", 0.6615, 0.6647, 0.6138], ["N", 0.8309, 0.0018, 0.6143], ["N", 0.6611, 0.1615, 0.612], ["N", 0.8284, 0.4974, 0.6136], ["N", 0.9966, 0.8326, 0.6136], ["N", 0.9932, 0.3323, 0.6133], ["Ga", 0.1662, 0.6658, 0.5705], ["Ga", 0.3333, 0.0007, 0.5692], ["Ga", 0.167, 0.1674, 0.5702], ["Ga", 0.3335, 0.5005, 0.5703], ["Ga", 0.4999, 0.832, 0.5707], ["Ga", 0.4985, 0.333, 0.5695], ["Ga", 0.6638, 0.6663, 0.5695], ["Ga", 0.8327, 0.0004, 0.5704], ["Ga", 0.6661, 0.1653, 0.5691], ["Ga", 0.8336, 0.4986, 0.569], ["Ga", 0.0013, 0.8349, 0.5692], ["Ga", 0.999, 0.3331, 0.5699], ["N", 0.0, 0.5, 0.5557], ["N", 0.1667, 0.8333, 0.5557], ["N", 0.0, 0.0, 0.5557], ["N", 0.1667, 0.3333, 0.5557], ["N", 0.3333, 0.6667, 0.5557], ["N", 0.3333, 0.1667, 0.5557], ["N", 0.5, 0.5, 0.5557], ["N", 0.6667, 0.8333, 0.5557], ["N", 0.5, 0.0, 0.5557], ["N", 0.6667, 0.3333, 0.5557], ["N", 0.8333, 0.6667, 0.5557], ["N", 0.8333, 0.1667, 0.5557], ["Ga", 0.0, 0.5, 0.5119], ["Ga", 0.1667, 0.8333, 0.5119], ["Ga", 0.0, 0.0, 0.5119], ["Ga", 0.1667, 0.3333, 0.5119], ["Ga", 0.3333, 0.6667, 0.5119], ["Ga", 0.3333, 0.1667, 0.5119], ["Ga", 0.5, 0.5, 0.5119], ["Ga", 0.6667, 0.8333, 0.5119], ["Ga", 0.5, 0.0, 0.5119], ["Ga", 0.6667, 0.3333, 0.5119], ["Ga", 0.8333, 0.6667, 0.5119], ["Ga", 0.8333, 0.1667, 0.5119], ["N", 0.1667, 0.6667, 0.4975], ["N", 0.3333, 1.0, 0.4975], ["N", 0.1667, 0.1667, 0.4975], ["N", 0.3333, 0.5, 0.4975], ["N", 0.5, 0.8333, 0.4975], ["N", 0.5, 0.3333, 0.4975], ["N", 0.6667, 0.6667, 0.4975], ["N", 0.8333, 1.0, 0.4975], ["N", 0.6667, 0.1667, 0.4975], ["N", 0.8333, 0.5, 0.4975], ["N", 0.0, 0.8333, 0.4975], ["N", 1.0, 0.3333, 0.4975], ["Ga", 0.1667, 0.6667, 0.4537], ["Ga", 0.3333, 1.0, 0.4537], ["Ga", 0.1667, 0.1667, 0.4537], ["Ga", 0.3333, 0.5, 0.4537], ["Ga", 0.5, 0.8333, 0.4537], ["Ga", 0.5, 0.3333, 0.4537], ["Ga", 0.6667, 0.6667, 0.4537], ["Ga", 0.8333, 1.0, 0.4537], ["Ga", 0.6667, 0.1667, 0.4537], ["Ga", 0.8333, 0.5, 0.4537], ["Ga", 0.0, 0.8333, 0.4537], ["Ga", 1.0, 0.3333, 0.4537], ["N", 0.0, 0.5, 0.4394], ["N", 0.1667, 0.8333, 0.4394], ["N", 0.0, 0.0, 0.4394], ["N", 0.1667, 0.3333, 0.4394], ["N", 0.3333, 0.6667, 0.4394], ["N", 0.3333, 0.1667, 0.4394], ["N", 0.5, 0.5, 0.4394], ["N", 0.6667, 0.8333, 0.4394], ["N", 0.5, 0.0, 0.4394], ["N", 0.6667, 0.3333, 0.4394], ["N", 0.8333, 0.6667, 0.4394], ["N", 0.8333, 0.1667, 0.4394], ["Ga", 0.0, 0.5, 0.3956], ["Ga", 0.1667, 0.8333, 0.3956], ["Ga", 0.0, 0.0, 0.3956], ["Ga", 0.1667, 0.3333, 0.3956], ["Ga", 0.3333, 0.6667, 0.3956], ["Ga", 0.3333, 0.1667, 0.3956], ["Ga", 0.5, 0.5, 0.3956], ["Ga", 0.6667, 0.8333, 0.3956], ["Ga", 0.5, 0.0, 0.3956], ["Ga", 0.6667, 0.3333, 0.3956], ["Ga", 0.8333, 0.6667, 0.3956], ["Ga", 0.8333, 0.1667, 0.3956], ["N", 0.1667, 0.6667, 0.3812], ["N", 0.3333, 1.0, 0.3812], ["N", 0.1667, 0.1667, 0.3812], ["N", 0.3333, 0.5, 0.3812], ["N", 0.5, 0.8333, 0.3812], ["N", 0.5, 0.3333, 0.3812], ["N", 0.6667, 0.6667, 0.3812], ["N", 0.8333, 1.0, 0.3812], ["N", 0.6667, 0.1667, 0.3812], ["N", 0.8333, 0.5, 0.3812], ["N", 0.0, 0.8333, 0.3812], ["N", 1.0, 0.3333, 0.3812], ["H", 0.3333, 1.0, 0.3584], ["H", 0.1667, 0.1667, 0.3584], ["H", 0.3333, 0.5, 0.3584], ["H", 0.5, 0.8333, 0.3584], ["H", 0.6667, 0.6667, 0.3584], ["H", 0.6667, 0.1667, 0.3584], ["H", 0.8333, 0.5, 0.3584], ["H", 0.0, 0.8333, 0.3584], ["H", 1.0, 0.3333, 0.3584], ["Ga", 0.998, 0.497, 0.0016], ["Ga", 0.1637, 0.8288, 0.001], ["Ga", 0.9971, 0.9957, 0.0017], ["Ga", 0.1632, 0.3308, 0.002], ["Ga", 0.3304, 0.665, 0.0031], ["Ga", 0.328, 0.1673, 0.0004], ["Ga", 0.4963, 0.4976, 0.9998], ["Ga", 0.6597, 0.8298, 0.001], ["Ga", 0.4983, 0.0018, 0.9994], ["Ga", 0.6619, 0.3333, 0.9975], ["Ga", 0.8301, 0.662, 0.9976], ["Ga", 0.8314, 0.1657, 0.9997], ["N", 0.1643, 0.6638, 0.0159], ["N", 0.3294, 0.9993, 0.0136], ["N", 0.1617, 0.1621, 0.0153], ["N", 0.3315, 0.4966, 0.0155], ["N", 0.4989, 0.8374, 0.015], ["N", 0.4971, 0.3322, 0.0142], ["N", 0.6657, 0.6652, 0.0132], ["N", 0.8284, 0.9968, 0.0144], ["N", 0.6661, 0.1694, 0.0132], ["N", 0.8275, 0.4967, 0.0137], ["N", 0.9944, 0.8273, 0.0141], ["N", 0.9962, 0.3296, 0.0148], ["Ga", 0.1663, 0.6664, 0.0589], ["Ga", 0.333, 1.0, 0.0578], ["Ga", 0.1664, 0.166, 0.0587], ["Ga", 0.3337, 0.4993, 0.0587], ["Ga", 0.5005, 0.8348, 0.0585], ["Ga", 0.5003, 0.3334, 0.0578], ["Ga", 0.6672, 0.6663, 0.0576], ["Ga", 0.8327, 0.9999, 0.0581], ["Ga", 0.6669, 0.1678, 0.0574], ["Ga", 0.8317, 0.4994, 0.0575], ["Ga", 0.9988, 0.8318, 0.058], ["Ga", 0.9993, 0.3327, 0.0584], ["N", 0.0, 0.5, 0.0725], ["N", 0.1667, 0.8333, 0.0725], ["N", 0.0, 0.0, 0.0725], ["N", 0.1667, 0.3333, 0.0725], ["N", 0.3333, 0.6667, 0.0725], ["N", 0.3333, 0.1667, 0.0725], ["N", 0.5, 0.5, 0.0725], ["N", 0.6667, 0.8333, 0.0725], ["N", 0.5, 0.0, 0.0725], ["N", 0.6667, 0.3333, 0.0725], ["N", 0.8333, 0.6667, 0.0725], ["N", 0.8333, 0.1667, 0.0725], ["Ga", 0.0, 0.5, 0.1163], ["Ga", 0.1667, 0.8333, 0.1163], ["Ga", 0.0, 0.0, 0.1163], ["Ga", 0.1667, 0.3333, 0.1163], ["Ga", 0.3333, 0.6667, 0.1163], ["Ga", 0.3333, 0.1667, 0.1163], ["Ga", 0.5, 0.5, 0.1163], ["Ga", 0.6667, 0.8333, 0.1163], ["Ga", 0.5, 0.0, 0.1163], ["Ga", 0.6667, 0.3333, 0.1163], ["Ga", 0.8333, 0.6667, 0.1163], ["Ga", 0.8333, 0.1667, 0.1163], ["N", 0.1667, 0.6667, 0.1306], ["N", 0.3333, 1.0, 0.1306], ["N", 0.1667, 0.1667, 0.1306], ["N", 0.3333, 0.5, 0.1306], ["N", 0.5, 0.8333, 0.1306], ["N", 0.5, 0.3333, 0.1306], ["N", 0.6667, 0.6667, 0.1306], ["N", 0.8333, 1.0, 0.1306], ["N", 0.6667, 0.1667, 0.1306], ["N", 0.8333, 0.5, 0.1306], ["N", 0.0, 0.8333, 0.1306], ["N", 1.0, 0.3333, 0.1306], ["Ga", 0.1667, 0.6667, 0.1744], ["Ga", 0.3333, 1.0, 0.1744], ["Ga", 0.1667, 0.1667, 0.1744], ["Ga", 0.3333, 0.5, 0.1744], ["Ga", 0.5, 0.8333, 0.1744], ["Ga", 0.5, 0.3333, 0.1744], ["Ga", 0.6667, 0.6667, 0.1744], ["Ga", 0.8333, 1.0, 0.1744], ["Ga", 0.6667, 0.1667, 0.1744], ["Ga", 0.8333, 0.5, 0.1744], ["Ga", 0.0, 0.8333, 0.1744], ["Ga", 1.0, 0.3333, 0.1744], ["N", 0.0, 0.5, 0.1888], ["N", 0.1667, 0.8333, 0.1888], ["N", 0.0, 0.0, 0.1888], ["N", 0.1667, 0.3333, 0.1888], ["N", 0.3333, 0.6667, 0.1888], ["N", 0.3333, 0.1667, 0.1888], ["N", 0.5, 0.5, 0.1888], ["N", 0.6667, 0.8333, 0.1888], ["N", 0.5, 0.0, 0.1888], ["N", 0.6667, 0.3333, 0.1888], ["N", 0.8333, 0.6667, 0.1888], ["N", 0.8333, 0.1667, 0.1888], ["Ga", 0.0, 0.5, 0.2326], ["Ga", 0.1667, 0.8333, 0.2326], ["Ga", 0.0, 0.0, 0.2326], ["Ga", 0.1667, 0.3333, 0.2326], ["Ga", 0.3333, 0.6667, 0.2326], ["Ga", 0.3333, 0.1667, 0.2326], ["Ga", 0.5, 0.5, 0.2326], ["Ga", 0.6667, 0.8333, 0.2326], ["Ga", 0.5, 0.0, 0.2326], ["Ga", 0.6667, 0.3333, 0.2326], ["Ga", 0.8333, 0.6667, 0.2326], ["Ga", 0.8333, 0.1667, 0.2326], ["N", 0.1667, 0.6667, 0.2469], ["N", 0.3333, 1.0, 0.2469], ["N", 0.1667, 0.1667, 0.2469], ["N", 0.3333, 0.5, 0.2469], ["N", 0.5, 0.8333, 0.2469], ["N", 0.5, 0.3333, 0.2469], ["N", 0.6667, 0.6667, 0.2469], ["N", 0.8333, 1.0, 0.2469], ["N", 0.6667, 0.1667, 0.2469], ["N", 0.8333, 0.5, 0.2469], ["N", 0.0, 0.8333, 0.2469], ["N", 1.0, 0.3333, 0.2469], ["H", 0.3333, 1.0, 0.2698], ["H", 0.1667, 0.1667, 0.2698], ["H", 0.3333, 0.5, 0.2698], ["H", 0.5, 0.8333, 0.2698], ["H", 0.6667, 0.6667, 0.2698], ["H", 0.6667, 0.1667, 0.2698], ["H", 0.8333, 0.5, 0.2698], ["H", 0.0, 0.8333, 0.2698], ["H", 1.0, 0.3333, 0.2698], ["N", 0.401, 0.6315, 0.8517], ["Ta", 0.8312, 0.8901, 0.7038], ["N", 0.6156, 0.6466, 0.9061], ["Ta", 0.2882, 0.6747, 0.8789], ["O", 0.1476, 0.3702, 0.6664], ["O", 0.1427, 0.4882, 0.8647], ["O", 0.904, 0.3019, 0.7837], ["Ta", 0.0662, 0.7435, 0.7347], ["N", 0.9754, 0.828, 0.7128], ["O", 0.2966, 0.0135, 0.9171], ["N", 0.4992, 0.4712, 0.6704], ["O", 0.8483, 0.4835, 0.9093], ["O", 0.5854, 0.7648, 0.7961], ["O", 0.448, 0.6356, 0.7516], ["Ta", 0.1594, 0.4787, 0.6988], ["N", 0.336, 0.4072, 0.791], ["O", 0.4565, 0.3327, 0.913], ["O", 0.0292, 0.7869, 0.9055], ["Ta", 0.5706, 0.6156, 0.8634], ["O", 0.0595, 0.2157, 0.7609], ["O", 0.8287, 0.1365, 0.9583], ["O", 0.8862, 0.4238, 0.8452], ["O", 0.4187, 0.8916, 0.7731], ["Ta", 0.2475, 0.2736, 0.7538], ["O", 0.2504, 0.4252, 0.7241], ["O", 0.1663, 0.3137, 0.9615], ["Hf", 0.7357, 0.4774, 0.8309], ["O", 0.9393, 0.2577, 0.8903], ["O", 0.4875, 0.8675, 0.7157], ["O", 0.667, 0.4894, 0.8737], ["O", 0.9779, 0.3558, 0.7171], ["O", 0.2646, 0.9621, 0.8133], ["O", 0.4391, 0.3111, 0.7306], ["O", 0.5023, 0.0376, 0.9588], ["O", 0.1141, 0.8318, 0.7724], ["O", 0.9928, 0.5009, 0.9613], ["O", 0.1756, 0.1454, 0.7171], ["O", 0.2465, 0.1231, 0.7713], ["Hf", 0.9817, 0.4991, 0.7958], ["O", 0.7327, 0.2306, 0.7337], ["O", 0.7465, 0.4065, 0.7889], ["O", 0.8274, 0.6331, 0.9545], ["O", 0.3168, 0.1083, 0.8638], ["Hf", 0.5556, 0.8408, 0.755], ["O", 0.3202, 0.488, 0.9151], ["O", 0.4601, 0.9684, 0.6658], ["O", 0.873, 0.0667, 0.7167], ["Ta", 0.1779, 0.9298, 0.8839], ["Ta", 0.6329, 0.3425, 0.7543], ["O", 0.6267, 0.3318, 0.9557], ["Ta", 0.4744, 0.2753, 0.868], ["Ta", 0.3374, 0.8396, 0.6934], ["O", 0.0139, 0.9982, 0.6685], ["Ta", 0.0078, 0.6465, 0.937], ["O", 0.802, 0.1873, 0.6685], ["O", 0.6922, 0.4084, 0.7125], ["O", 0.8621, 0.9944, 0.9015], ["O", 0.2992, 0.659, 0.6711], ["Ta", 0.1572, 0.9994, 0.6949], ["O", 0.9195, 0.9023, 0.7961], ["N", 0.2606, 0.929, 0.7237], ["Hf", 0.7687, 0.9157, 0.8139], ["O", 0.7052, 0.8022, 0.7332], ["O", 0.8539, 0.074, 0.8418], ["O", 0.5086, 0.5135, 0.9579], ["O", 0.6424, 0.3007, 0.6655], ["O", 0.3337, 0.1948, 0.9587], ["N", 0.1675, 0.5258, 0.8061], ["O", 0.5659, 0.1993, 0.8975], ["O", 0.1255, 0.2601, 0.8431], ["O", 0.6199, 0.5652, 0.8202], ["Ta", 0.5147, 0.568, 0.7821], ["O", 0.5763, 0.2814, 0.8346], ["O", 0.9741, 0.9777, 0.9603], ["O", 0.1672, 0.6602, 0.7142], ["O", 0.7194, 0.8344, 0.6691], ["O", 0.6588, 0.8272, 0.9571], ["Ta", 0.3247, 0.9921, 0.7739], ["O", 0.2415, 0.8116, 0.8661], ["Ta", 0.8761, 0.184, 0.752], ["Ta", 0.2501, 0.4481, 0.8293], ["O", 0.1821, 0.8587, 0.6677], ["O", 0.9545, 0.479, 0.6708], ["O", 0.5012, 0.1686, 0.7688], ["O", 0.4117, 0.4041, 0.8571], ["O", 0.7088, 0.7902, 0.8499], ["Ta", 0.8296, 0.9842, 0.9416], ["O", 0.1157, 0.597, 0.9076], ["O", 0.6206, 0.5097, 0.7608], ["O", 0.4288, 0.7652, 0.9074], ["O", 0.9408, 0.6514, 0.8187], ["N", 0.0471, 0.9617, 0.857], ["Ta", 0.8071, 0.324, 0.6929], ["O", 0.3671, 0.6707, 0.9639], ["O", 0.9654, 0.5712, 0.7548], ["O", 0.7438, 0.0179, 0.7731], ["Hf", 0.6686, 0.4989, 0.9235], ["Ta", 0.5, 0.3288, 0.6893], ["Ta", 0.9602, 0.4266, 0.8836], ["O", 0.1478, 0.1827, 0.9037], ["Ta", 0.2726, 0.3066, 0.9306], ["O", 0.1333, 0.791, 0.9611], ["Ta", 0.4746, 0.6511, 0.9342], ["Ta", 0.0001, 0.1093, 0.8682], ["O", 0.3366, 0.1597, 0.6701], ["Ta", 0.4723, 0.1562, 0.9346], ["Hf", 0.0499, 0.8605, 0.8159]]}, "structure_after_r2scan": {"lattice_angstrom": [[9.567, 5.524, 0.0], [-9.567, 5.524, 0.0], [0.0, 0.0, 44.666]], "sites_fractional": [["Ga", 0.9988, 0.499, 0.6294], ["Ga", 0.1704, 0.8357, 0.6277], ["Ga", 0.0016, 0.003, 0.6288], ["Ga", 0.1669, 0.337, 0.6277], ["Ga", 0.3345, 0.665, 0.6295], ["Ga", 0.3358, 0.1665, 0.6278], ["Ga", 0.5002, 0.4985, 0.6301], ["Ga", 0.6741, 0.8354, 0.6305], ["Ga", 0.4992, 0.9989, 0.6264], ["Ga", 0.6624, 0.3277, 0.625], ["Ga", 0.8316, 0.6666, 0.6216], ["Ga", 0.8312, 0.1689, 0.6285], ["N", 0.1657, 0.6652, 0.6147], ["N", 0.3333, 0.0012, 0.6122], ["N", 0.1689, 0.1696, 0.6145], ["N", 0.3364, 0.5017, 0.614], ["N", 0.5043, 0.8304, 0.6149], ["N", 0.4987, 0.3326, 0.6127], ["N", 0.6652, 0.6666, 0.6137], ["N", 0.8364, 0.0045, 0.6146], ["N", 0.6655, 0.1633, 0.6122], ["N", 0.8326, 0.4992, 0.6137], ["N", 0.0005, 0.8339, 0.614], ["N", 0.9977, 0.3343, 0.6136], ["Ga", 0.1667, 0.6661, 0.5707], ["Ga", 0.3338, 0.0009, 0.5695], ["Ga", 0.1675, 0.1677, 0.5705], ["Ga", 0.334, 0.5006, 0.5706], ["Ga", 0.5006, 0.8322, 0.5709], ["Ga", 0.499, 0.3333, 0.5697], ["Ga", 0.6642, 0.6665, 0.5698], ["Ga", 0.8334, 0.0008, 0.5707], ["Ga", 0.6666, 0.1654, 0.5693], ["Ga", 0.8338, 0.4989, 0.5693], ["Ga", 0.0017, 0.8351, 0.5696], ["Ga", 0.9994, 0.3332, 0.5703], ["N", 0.0, 0.5, 0.5557], ["N", 0.1667, 0.8333, 0.5557], ["N", 0.0, 0.0, 0.5557], ["N", 0.1667, 0.3333, 0.5557], ["N", 0.3333, 0.6667, 0.5557], ["N", 0.3333, 0.1667, 0.5557], ["N", 0.5, 0.5, 0.5557], ["N", 0.6667, 0.8333, 0.5557], ["N", 0.5, 0.0, 0.5557], ["N", 0.6667, 0.3333, 0.5557], ["N", 0.8333, 0.6667, 0.5557], ["N", 0.8333, 0.1667, 0.5557], ["Ga", 0.0, 0.5, 0.5119], ["Ga", 0.1667, 0.8333, 0.5119], ["Ga", 0.0, 0.0, 0.5119], ["Ga", 0.1667, 0.3333, 0.5119], ["Ga", 0.3333, 0.6667, 0.5119], ["Ga", 0.3333, 0.1667, 0.5119], ["Ga", 0.5, 0.5, 0.5119], ["Ga", 0.6667, 0.8333, 0.5119], ["Ga", 0.5, 0.0, 0.5119], ["Ga", 0.6667, 0.3333, 0.5119], ["Ga", 0.8333, 0.6667, 0.5119], ["Ga", 0.8333, 0.1667, 0.5119], ["N", 0.1667, 0.6667, 0.4975], ["N", 0.3333, 1.0, 0.4975], ["N", 0.1667, 0.1667, 0.4975], ["N", 0.3333, 0.5, 0.4975], ["N", 0.5, 0.8333, 0.4975], ["N", 0.5, 0.3333, 0.4975], ["N", 0.6667, 0.6667, 0.4975], ["N", 0.8333, 1.0, 0.4975], ["N", 0.6667, 0.1667, 0.4975], ["N", 0.8333, 0.5, 0.4975], ["N", 0.0, 0.8333, 0.4975], ["N", 1.0, 0.3333, 0.4975], ["Ga", 0.1667, 0.6667, 0.4537], ["Ga", 0.3333, 1.0, 0.4537], ["Ga", 0.1667, 0.1667, 0.4537], ["Ga", 0.3333, 0.5, 0.4537], ["Ga", 0.5, 0.8333, 0.4537], ["Ga", 0.5, 0.3333, 0.4537], ["Ga", 0.6667, 0.6667, 0.4537], ["Ga", 0.8333, 1.0, 0.4537], ["Ga", 0.6667, 0.1667, 0.4537], ["Ga", 0.8333, 0.5, 0.4537], ["Ga", 0.0, 0.8333, 0.4537], ["Ga", 1.0, 0.3333, 0.4537], ["N", 0.0, 0.5, 0.4394], ["N", 0.1667, 0.8333, 0.4394], ["N", 0.0, 0.0, 0.4394], ["N", 0.1667, 0.3333, 0.4394], ["N", 0.3333, 0.6667, 0.4394], ["N", 0.3333, 0.1667, 0.4394], ["N", 0.5, 0.5, 0.4394], ["N", 0.6667, 0.8333, 0.4394], ["N", 0.5, 0.0, 0.4394], ["N", 0.6667, 0.3333, 0.4394], ["N", 0.8333, 0.6667, 0.4394], ["N", 0.8333, 0.1667, 0.4394], ["Ga", 0.0, 0.5, 0.3956], ["Ga", 0.1667, 0.8333, 0.3956], ["Ga", 0.0, 0.0, 0.3956], ["Ga", 0.1667, 0.3333, 0.3956], ["Ga", 0.3333, 0.6667, 0.3956], ["Ga", 0.3333, 0.1667, 0.3956], ["Ga", 0.5, 0.5, 0.3956], ["Ga", 0.6667, 0.8333, 0.3956], ["Ga", 0.5, 0.0, 0.3956], ["Ga", 0.6667, 0.3333, 0.3956], ["Ga", 0.8333, 0.6667, 0.3956], ["Ga", 0.8333, 0.1667, 0.3956], ["N", 0.1667, 0.6667, 0.3812], ["N", 0.3333, 1.0, 0.3812], ["N", 0.1667, 0.1667, 0.3812], ["N", 0.3333, 0.5, 0.3812], ["N", 0.5, 0.8333, 0.3812], ["N", 0.5, 0.3333, 0.3812], ["N", 0.6667, 0.6667, 0.3812], ["N", 0.8333, 1.0, 0.3812], ["N", 0.6667, 0.1667, 0.3812], ["N", 0.8333, 0.5, 0.3812], ["N", 0.0, 0.8333, 0.3812], ["N", 1.0, 0.3333, 0.3812], ["H", 0.3333, 1.0, 0.3584], ["H", 0.1667, 0.1667, 0.3584], ["H", 0.3333, 0.5, 0.3584], ["H", 0.5, 0.8333, 0.3584], ["H", 0.6667, 0.6667, 0.3584], ["H", 0.6667, 0.1667, 0.3584], ["H", 0.8333, 0.5, 0.3584], ["H", 0.0, 0.8333, 0.3584], ["H", 1.0, 0.3333, 0.3584], ["Ga", 0.0017, 0.4995, 0.0017], ["Ga", 0.1672, 0.8312, 0.0013], ["Ga", 0.0001, 0.9973, 0.0018], ["Ga", 0.1665, 0.3334, 0.0016], ["Ga", 0.3339, 0.6671, 0.0027], ["Ga", 0.3317, 0.17, 1.0], ["Ga", 0.4982, 0.4992, 0.9996], ["Ga", 0.6634, 0.8319, 0.0008], ["Ga", 0.5018, 0.0042, 0.9997], ["Ga", 0.6656, 0.3359, 0.9978], ["Ga", 0.8342, 0.6639, 0.9974], ["Ga", 0.8341, 0.1674, 0.9996], ["N", 0.1684, 0.6662, 0.016], ["N", 0.3329, 0.0022, 0.0137], ["N", 0.165, 0.1644, 0.015], ["N", 0.3341, 0.4988, 0.0156], ["N", 0.5026, 0.8395, 0.015], ["N", 0.5001, 0.3345, 0.0143], ["N", 0.6686, 0.6666, 0.013], ["N", 0.8315, 0.9985, 0.0146], ["N", 0.6697, 0.1718, 0.0135], ["N", 0.8314, 0.4991, 0.0138], ["N", 0.9974, 0.8289, 0.0142], ["N", 0.9992, 0.3312, 0.0147], ["Ga", 0.1668, 0.6665, 0.0589], ["Ga", 0.3334, 0.0006, 0.0577], ["Ga", 0.1669, 0.1664, 0.0584], ["Ga", 0.3339, 0.4996, 0.0586], ["Ga", 0.5008, 0.835, 0.0584], ["Ga", 0.5005, 0.3337, 0.0577], ["Ga", 0.6675, 0.6664, 0.0574], ["Ga", 0.8328, 0.0, 0.0581], ["Ga", 0.6675, 0.1682, 0.0574], ["Ga", 0.8321, 0.4997, 0.0575], ["Ga", 0.9988, 0.8318, 0.0579], ["Ga", 0.9997, 0.3328, 0.0582], ["N", 0.0, 0.5, 0.0725], ["N", 0.1667, 0.8333, 0.0725], ["N", 0.0, 0.0, 0.0725], ["N", 0.1667, 0.3333, 0.0725], ["N", 0.3333, 0.6667, 0.0725], ["N", 0.3333, 0.1667, 0.0725], ["N", 0.5, 0.5, 0.0725], ["N", 0.6667, 0.8333, 0.0725], ["N", 0.5, 0.0, 0.0725], ["N", 0.6667, 0.3333, 0.0725], ["N", 0.8333, 0.6667, 0.0725], ["N", 0.8333, 0.1667, 0.0725], ["Ga", 0.0, 0.5, 0.1163], ["Ga", 0.1667, 0.8333, 0.1163], ["Ga", 0.0, 0.0, 0.1163], ["Ga", 0.1667, 0.3333, 0.1163], ["Ga", 0.3333, 0.6667, 0.1163], ["Ga", 0.3333, 0.1667, 0.1163], ["Ga", 0.5, 0.5, 0.1163], ["Ga", 0.6667, 0.8333, 0.1163], ["Ga", 0.5, 0.0, 0.1163], ["Ga", 0.6667, 0.3333, 0.1163], ["Ga", 0.8333, 0.6667, 0.1163], ["Ga", 0.8333, 0.1667, 0.1163], ["N", 0.1667, 0.6667, 0.1306], ["N", 0.3333, 1.0, 0.1306], ["N", 0.1667, 0.1667, 0.1306], ["N", 0.3333, 0.5, 0.1306], ["N", 0.5, 0.8333, 0.1306], ["N", 0.5, 0.3333, 0.1306], ["N", 0.6667, 0.6667, 0.1306], ["N", 0.8333, 1.0, 0.1306], ["N", 0.6667, 0.1667, 0.1306], ["N", 0.8333, 0.5, 0.1306], ["N", 0.0, 0.8333, 0.1306], ["N", 1.0, 0.3333, 0.1306], ["Ga", 0.1667, 0.6667, 0.1744], ["Ga", 0.3333, 1.0, 0.1744], ["Ga", 0.1667, 0.1667, 0.1744], ["Ga", 0.3333, 0.5, 0.1744], ["Ga", 0.5, 0.8333, 0.1744], ["Ga", 0.5, 0.3333, 0.1744], ["Ga", 0.6667, 0.6667, 0.1744], ["Ga", 0.8333, 1.0, 0.1744], ["Ga", 0.6667, 0.1667, 0.1744], ["Ga", 0.8333, 0.5, 0.1744], ["Ga", 0.0, 0.8333, 0.1744], ["Ga", 1.0, 0.3333, 0.1744], ["N", 0.0, 0.5, 0.1888], ["N", 0.1667, 0.8333, 0.1888], ["N", 0.0, 0.0, 0.1888], ["N", 0.1667, 0.3333, 0.1888], ["N", 0.3333, 0.6667, 0.1888], ["N", 0.3333, 0.1667, 0.1888], ["N", 0.5, 0.5, 0.1888], ["N", 0.6667, 0.8333, 0.1888], ["N", 0.5, 0.0, 0.1888], ["N", 0.6667, 0.3333, 0.1888], ["N", 0.8333, 0.6667, 0.1888], ["N", 0.8333, 0.1667, 0.1888], ["Ga", 0.0, 0.5, 0.2326], ["Ga", 0.1667, 0.8333, 0.2326], ["Ga", 0.0, 0.0, 0.2326], ["Ga", 0.1667, 0.3333, 0.2326], ["Ga", 0.3333, 0.6667, 0.2326], ["Ga", 0.3333, 0.1667, 0.2326], ["Ga", 0.5, 0.5, 0.2326], ["Ga", 0.6667, 0.8333, 0.2326], ["Ga", 0.5, 0.0, 0.2326], ["Ga", 0.6667, 0.3333, 0.2326], ["Ga", 0.8333, 0.6667, 0.2326], ["Ga", 0.8333, 0.1667, 0.2326], ["N", 0.1667, 0.6667, 0.2469], ["N", 0.3333, 1.0, 0.2469], ["N", 0.1667, 0.1667, 0.2469], ["N", 0.3333, 0.5, 0.2469], ["N", 0.5, 0.8333, 0.2469], ["N", 0.5, 0.3333, 0.2469], ["N", 0.6667, 0.6667, 0.2469], ["N", 0.8333, 1.0, 0.2469], ["N", 0.6667, 0.1667, 0.2469], ["N", 0.8333, 0.5, 0.2469], ["N", 0.0, 0.8333, 0.2469], ["N", 1.0, 0.3333, 0.2469], ["H", 0.3333, 1.0, 0.2698], ["H", 0.1667, 0.1667, 0.2698], ["H", 0.3333, 0.5, 0.2698], ["H", 0.5, 0.8333, 0.2698], ["H", 0.6667, 0.6667, 0.2698], ["H", 0.6667, 0.1667, 0.2698], ["H", 0.8333, 0.5, 0.2698], ["H", 0.0, 0.8333, 0.2698], ["H", 1.0, 0.3333, 0.2698], ["N", 0.4176, 0.6391, 0.8518], ["Ta", 0.848, 0.8988, 0.7037], ["N", 0.6293, 0.6517, 0.9069], ["Ta", 0.3049, 0.6797, 0.8795], ["O", 0.1597, 0.3747, 0.667], ["O", 0.1608, 0.4943, 0.8654], ["O", 0.9225, 0.3101, 0.7839], ["Ta", 0.0843, 0.7531, 0.7356], ["N", 0.9933, 0.8398, 0.7143], ["O", 0.3095, 0.0176, 0.9177], ["N", 0.5124, 0.4812, 0.671], ["O", 0.8642, 0.4906, 0.9095], ["O", 0.6057, 0.7739, 0.7962], ["O", 0.467, 0.6429, 0.752], ["Ta", 0.1743, 0.4859, 0.6993], ["N", 0.3603, 0.4157, 0.7913], ["O", 0.4705, 0.3408, 0.9131], ["O", 0.0431, 0.793, 0.9056], ["Ta", 0.5887, 0.6261, 0.8635], ["O", 0.0783, 0.2236, 0.7611], ["O", 0.8362, 0.1398, 0.9584], ["O", 0.9061, 0.4324, 0.8454], ["O", 0.4394, 0.9033, 0.7731], ["Ta", 0.2676, 0.2831, 0.7546], ["O", 0.2646, 0.434, 0.7249], ["O", 0.1783, 0.3233, 0.9613], ["Hf", 0.7557, 0.4865, 0.8315], ["O", 0.9565, 0.2651, 0.8912], ["O", 0.5013, 0.8695, 0.7157], ["O", 0.6846, 0.499, 0.874], ["O", 0.992, 0.3627, 0.7172], ["O", 0.2841, 0.9719, 0.8143], ["O", 0.4587, 0.325, 0.7315], ["O", 0.5123, 0.0443, 0.9595], ["O", 0.135, 0.8427, 0.773], ["O", 0.0059, 0.5083, 0.9616], ["O", 0.1974, 0.1562, 0.7175], ["O", 0.2639, 0.1314, 0.772], ["Hf", 0.0019, 0.5068, 0.7968], ["O", 0.75, 0.2418, 0.7343], ["O", 0.7654, 0.4147, 0.7894], ["O", 0.8379, 0.6376, 0.9546], ["O", 0.3349, 0.1145, 0.8646], ["Hf", 0.5735, 0.8475, 0.7551], ["O", 0.3329, 0.5007, 0.9141], ["O", 0.4743, 0.9762, 0.6662], ["O", 0.8893, 0.075, 0.7166], ["Ta", 0.1938, 0.9341, 0.8841], ["Ta", 0.6533, 0.3519, 0.7548], ["O", 0.6368, 0.3389, 0.9563], ["Ta", 0.4904, 0.2832, 0.868], ["Ta", 0.3525, 0.845, 0.6936], ["O", 0.0279, 0.004, 0.6692], ["Ta", 0.0209, 0.6533, 0.9369], ["O", 0.812, 0.1934, 0.669], ["O", 0.7099, 0.4196, 0.7125], ["O", 0.8795, 0.0023, 0.9015], ["O", 0.3121, 0.6648, 0.6709], ["Ta", 0.1758, 0.0091, 0.6954], ["O", 0.9338, 0.9074, 0.7972], ["N", 0.2773, 0.9376, 0.7235], ["Hf", 0.7861, 0.9282, 0.8141], ["O", 0.724, 0.8114, 0.7334], ["O", 0.8741, 0.0853, 0.8422], ["O", 0.5058, 0.5127, 0.9579], ["O", 0.6529, 0.3074, 0.666], ["O", 0.3442, 0.2018, 0.9585], ["N", 0.1868, 0.5313, 0.8059], ["O", 0.5814, 0.2096, 0.8985], ["O", 0.1459, 0.268, 0.8434], ["O", 0.6419, 0.577, 0.8211], ["Ta", 0.538, 0.5784, 0.7824], ["O", 0.5961, 0.2906, 0.8354], ["O", 0.9798, 0.9812, 0.9605], ["O", 0.1821, 0.6675, 0.7141], ["O", 0.7353, 0.838, 0.6688], ["O", 0.6672, 0.8307, 0.9572], ["Ta", 0.3439, 0.0021, 0.7751], ["O", 0.2547, 0.8142, 0.8663], ["Ta", 0.8958, 0.1937, 0.7522], ["Ta", 0.27, 0.4549, 0.8293], ["O", 0.195, 0.8651, 0.6679], ["O", 0.966, 0.4867, 0.6709], ["O", 0.5198, 0.1809, 0.7698], ["O", 0.4301, 0.4139, 0.8571], ["O", 0.7219, 0.8032, 0.8507], ["Ta", 0.8385, 0.9894, 0.9411], ["O", 0.1308, 0.6042, 0.9082], ["O", 0.6466, 0.5235, 0.7612], ["O", 0.4471, 0.7774, 0.9076], ["O", 0.9606, 0.6607, 0.8194], ["N", 0.065, 0.9695, 0.8578], ["Ta", 0.8206, 0.3325, 0.6933], ["O", 0.3768, 0.6759, 0.9638], ["O", 0.9846, 0.5818, 0.7557], ["O", 0.763, 0.0274, 0.7733], ["Hf", 0.6838, 0.5031, 0.923], ["Ta", 0.5148, 0.3397, 0.6898], ["Ta", 0.9787, 0.4337, 0.884], ["O", 0.1656, 0.1959, 0.9039], ["Ta", 0.2893, 0.3213, 0.9307], ["O", 0.143, 0.7981, 0.9614], ["Ta", 0.4888, 0.6614, 0.9342], ["Ta", 0.0188, 0.1177, 0.8684], ["O", 0.352, 0.169, 0.6702], ["Ta", 0.4827, 0.1622, 0.9349], ["Hf", 0.0671, 0.8685, 0.8162]]}, "definitions": "The barrier for holes is the channel's valence edge less the insulator's, and that for electrons is the insulator's conduction edge less the channel's. By our own rule, the glass's valence edge passes over one filled level for every 20 anions, which in oxides usually puts it 0.2 to 0.7 eV under the highest, and with nitrogen can put it further. Its conduction edge passes over up to as many empty levels that are spread over fewer than ten atoms.", "run_times": ["r²SCAN and HSE06 on the channel's crystal (4 atoms): 11 s on 16 vCPUs (Intel Xeon).", "melt, quench and vibrations of the glass with PET-MAD, 6 runs (99 atoms): 874 to 940 s each on 4 vCPUs (Intel Xeon).", "r²SCAN relaxation of the glass in the DFT code, 6 runs (99 atoms): 133 to 1,050 s each on 16 vCPUs (AMD EPYC, Intel Xeon).", "levels of the glass in the DFT code, once with HSE06 and twice with dielectric-dependent PBE0, 6 runs (99 atoms): 275 to 479 s each on 16 vCPUs (AMD EPYC, Intel Xeon).", "melt and quench of the insulator on the channel with PET-MAD, 10 runs (275 atoms): 544 to 1,701 s each on 16 vCPUs (AMD EPYC, Intel Xeon).", "r²SCAN relaxation of the stack in the DFT code, 10 runs (365 atoms): 399 to 1,304 s each on 16 vCPUs (Intel Xeon)."]}